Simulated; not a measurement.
{"material": "amorphous InPrO₃ on GaN", "family": "amorphous insulators on GaN and silicon carbide", "design": {"channel": "GaN", "host": "In", "guest": "Pr", "share": 0.5, "nitrogen": 0}, "what": "one periodic stack of amorphous InPrO₃ and GaN(0001), with two interfaces", "formula": "Ga120In22Pr22H18N120O75", "method": "Quenched from the melt with the learned potential PET-MAD, and partly relaxed in r²SCAN (our DFT code) with the channel's inner planes held. The barriers use this stack's line-up, HSE06 edges for the channel, and dielectric-dependent PBE0 edges for the vibrating glass. The channel is two mirrored halves, whose backs are capped with hydrogen and face each other across a gap.", "check_against_measurements": {"summary": "Barriers for holes were compared with 18 photoemission values from three groups, mostly of simple oxides on GaN. A change of insulator within one group's values was 0.63 eV off, against 1.03 eV for predicting no change, but among the metal oxides alone it was hardly better than predicting no change. Barriers for electrons failed the same check (1.6 eV off, no better than no change), and oxynitrides, the interface's own dipole and the other properties are unchecked.", "properties": {"barrier for holes": {"bar": "missed, with an error in a change of 0.63 eV, where 0.5 was allowed and predicting no change gives 1.03", "least_change_taken_as_resolved": "0.65 eV"}}, "failed": {"barrier for electrons": "an error in a change of 1.63 eV, against a bar of 0.50 and 1.60 for predicting no change"}}, "known_limit": "Against 12 measured cases on GaN and SiC, ten of this method's conduction edges were within about 0.8 eV, as often high as low. MgO's was about 3 eV too low, and that of an oxide of Al and Ti 1.5 eV too high. So a change in the barrier for electrons between insulators was no better than predicting none. Where our DFT code holds a lanthanide's 4f shell in the core, it uses pslibrary's PAW files with an added f projector. That projector was set by agreement with VASP, so a repeat in VASP isn't wholly independent.", "caveats": ["The learned potential treated Pr as La. DFT has Pr with its 4f shell in the core, so the edges leave out any 4f levels.", "By our own rule, a cell is partly crystallised if its cations' strongest Bragg peak is over half a perfect crystal's. Glassy ones have 0.15 to 0.4 of it, and some lie between.", "The hybrid's gaps of these glasses can miss those of real films by about 2 eV either way. Silica's is 9.9 eV against a measured 8.9 (Afanas'ev and Stesmans, 2000), and MgO's barriers on GaN are 2.3 eV for holes and 0.1 for electrons, against a measured 1.2 and 2.8 (Supardan and colleagues, 2019)."], "quench_ps": 14.1, "partly_crystallised": false, "strongest_bragg_peak_of_the_cations": 0.227, "barriers_ev": {"electrons": -0.556, "holes": 1.232}, "r2scan_gap_at_one_k_point_ev": 1.819, "largest_force_left_ev_angstrom": 0.231, "structure_from_learned_potential": {"lattice_angstrom": [[9.567, 5.524, 0.0], [-9.567, 5.524, 0.0], [0.0, 0.0, 48.229]], "sites_fractional": [["Ga", 0.9953, 0.4941, 0.5826], ["Ga", 0.166, 0.8279, 0.5801], ["Ga", 0.9989, 0.9969, 0.5734], ["Ga", 0.1612, 0.3295, 0.5836], ["Ga", 0.3268, 0.6608, 0.5838], ["Ga", 0.3325, 0.1608, 0.5791], ["Ga", 0.4915, 0.4951, 0.5804], ["Ga", 0.6665, 0.8265, 0.5842], ["Ga", 0.4975, 0.9996, 0.5843], ["Ga", 0.6611, 0.3376, 0.5819], ["Ga", 0.8334, 0.6653, 0.5813], ["Ga", 0.8285, 0.1609, 0.5832], ["N", 0.1619, 0.6592, 0.5683], ["N", 0.3326, 0.9945, 0.5677], ["N", 0.1651, 0.1661, 0.568], ["N", 0.3243, 0.495, 0.5684], ["N", 0.4996, 0.8311, 0.5709], ["N", 0.4942, 0.3305, 0.5671], ["N", 0.6639, 0.6619, 0.5688], ["N", 0.8294, 0.9945, 0.5687], ["N", 0.6635, 0.1669, 0.57], ["N", 0.8327, 0.4992, 0.5683], ["N", 1.0, 0.831, 0.5671], ["N", 0.9953, 0.3271, 0.5695], ["Ga", 0.1663, 0.6646, 0.5281], ["Ga", 0.3342, 0.999, 0.5275], ["Ga", 0.1685, 0.1693, 0.5269], ["Ga", 0.3318, 0.4998, 0.5282], ["Ga", 0.4995, 0.8329, 0.5294], ["Ga", 0.5004, 0.3338, 0.5272], ["Ga", 0.6663, 0.6665, 0.5282], ["Ga", 0.8302, 0.9993, 0.5273], ["Ga", 0.6657, 0.1666, 0.5289], ["Ga", 0.8336, 0.4995, 0.528], ["Ga", 0.0, 0.831, 0.5265], ["Ga", 0.9996, 0.3328, 0.5286], ["N", 0.0, 0.5, 0.5146], ["N", 0.1667, 0.8333, 0.5146], ["N", 0.0, 0.0, 0.5146], ["N", 0.1667, 0.3333, 0.5146], ["N", 0.3333, 0.6667, 0.5146], ["N", 0.3333, 0.1667, 0.5146], ["N", 0.5, 0.5, 0.5146], ["N", 0.6667, 0.8333, 0.5146], ["N", 0.5, 0.0, 0.5146], ["N", 0.6667, 0.3333, 0.5146], ["N", 0.8333, 0.6667, 0.5146], ["N", 0.8333, 0.1667, 0.5146], ["Ga", 0.0, 0.5, 0.4741], ["Ga", 0.1667, 0.8333, 0.4741], ["Ga", 0.0, 0.0, 0.4741], ["Ga", 0.1667, 0.3333, 0.4741], ["Ga", 0.3333, 0.6667, 0.4741], ["Ga", 0.3333, 0.1667, 0.4741], ["Ga", 0.5, 0.5, 0.4741], ["Ga", 0.6667, 0.8333, 0.4741], ["Ga", 0.5, 0.0, 0.4741], ["Ga", 0.6667, 0.3333, 0.4741], ["Ga", 0.8333, 0.6667, 0.4741], ["Ga", 0.8333, 0.1667, 0.4741], ["N", 0.1667, 0.6667, 0.4608], ["N", 0.3333, 1.0, 0.4608], ["N", 0.1667, 0.1667, 0.4608], ["N", 0.3333, 0.5, 0.4608], ["N", 0.5, 0.8333, 0.4608], ["N", 0.5, 0.3333, 0.4608], ["N", 0.6667, 0.6667, 0.4608], ["N", 0.8333, 1.0, 0.4608], ["N", 0.6667, 0.1667, 0.4608], ["N", 0.8333, 0.5, 0.4608], ["N", 0.0, 0.8333, 0.4608], ["N", 1.0, 0.3333, 0.4608], ["Ga", 0.1667, 0.6667, 0.4202], ["Ga", 0.3333, 1.0, 0.4202], ["Ga", 0.1667, 0.1667, 0.4202], ["Ga", 0.3333, 0.5, 0.4202], ["Ga", 0.5, 0.8333, 0.4202], ["Ga", 0.5, 0.3333, 0.4202], ["Ga", 0.6667, 0.6667, 0.4202], ["Ga", 0.8333, 1.0, 0.4202], ["Ga", 0.6667, 0.1667, 0.4202], ["Ga", 0.8333, 0.5, 0.4202], ["Ga", 0.0, 0.8333, 0.4202], ["Ga", 1.0, 0.3333, 0.4202], ["N", 0.0, 0.5, 0.4069], ["N", 0.1667, 0.8333, 0.4069], ["N", 0.0, 0.0, 0.4069], ["N", 0.1667, 0.3333, 0.4069], ["N", 0.3333, 0.6667, 0.4069], ["N", 0.3333, 0.1667, 0.4069], ["N", 0.5, 0.5, 0.4069], ["N", 0.6667, 0.8333, 0.4069], ["N", 0.5, 0.0, 0.4069], ["N", 0.6667, 0.3333, 0.4069], ["N", 0.8333, 0.6667, 0.4069], ["N", 0.8333, 0.1667, 0.4069], ["Ga", 0.0, 0.5, 0.3664], ["Ga", 0.1667, 0.8333, 0.3664], ["Ga", 0.0, 0.0, 0.3664], ["Ga", 0.1667, 0.3333, 0.3664], ["Ga", 0.3333, 0.6667, 0.3664], ["Ga", 0.3333, 0.1667, 0.3664], ["Ga", 0.5, 0.5, 0.3664], ["Ga", 0.6667, 0.8333, 0.3664], ["Ga", 0.5, 0.0, 0.3664], ["Ga", 0.6667, 0.3333, 0.3664], ["Ga", 0.8333, 0.6667, 0.3664], ["Ga", 0.8333, 0.1667, 0.3664], ["N", 0.1667, 0.6667, 0.3531], ["N", 0.3333, 1.0, 0.3531], ["N", 0.1667, 0.1667, 0.3531], ["N", 0.3333, 0.5, 0.3531], ["N", 0.5, 0.8333, 0.3531], ["N", 0.5, 0.3333, 0.3531], ["N", 0.6667, 0.6667, 0.3531], ["N", 0.8333, 1.0, 0.3531], ["N", 0.6667, 0.1667, 0.3531], ["N", 0.8333, 0.5, 0.3531], ["N", 0.0, 0.8333, 0.3531], ["N", 1.0, 0.3333, 0.3531], ["H", 0.3333, 1.0, 0.3319], ["H", 0.1667, 0.1667, 0.3319], ["H", 0.3333, 0.5, 0.3319], ["H", 0.5, 0.8333, 0.3319], ["H", 0.6667, 0.6667, 0.3319], ["H", 0.6667, 0.1667, 0.3319], ["H", 0.8333, 0.5, 0.3319], ["H", 0.0, 0.8333, 0.3319], ["H", 1.0, 0.3333, 0.3319], ["Ga", 0.0063, 0.5048, 0.0006], ["Ga", 0.17, 0.8382, 0.9989], ["Ga", 0.0011, 0.0027, 0.001], ["Ga", 0.1719, 0.3377, 0.9987], ["Ga", 0.3378, 0.6704, 0.0013], ["Ga", 0.3406, 0.1727, 0.9991], ["Ga", 0.5061, 0.5043, 0.001], ["Ga", 0.6689, 0.8351, 0.001], ["Ga", 0.5054, 0.006, 0.9999], ["Ga", 0.675, 0.3393, 0.9989], ["Ga", 0.8365, 0.6702, 0.0009], ["Ga", 0.8366, 0.1704, 1.0], ["N", 0.1704, 0.6721, 0.0132], ["N", 0.3363, 0.0043, 0.0124], ["N", 0.1723, 0.1712, 0.0124], ["N", 0.3373, 0.5025, 0.0135], ["N", 0.5031, 0.8385, 0.0136], ["N", 0.5065, 0.3363, 0.013], ["N", 0.6704, 0.6698, 0.0142], ["N", 0.835, 0.0039, 0.0137], ["N", 0.6713, 0.1716, 0.0133], ["N", 0.8393, 0.5036, 0.0134], ["N", 0.0039, 0.8372, 0.0135], ["N", 0.0053, 0.337, 0.0127], ["Ga", 0.167, 0.6677, 0.0538], ["Ga", 0.3336, 0.0005, 0.0533], ["Ga", 0.1679, 0.1677, 0.0533], ["Ga", 0.3336, 0.4999, 0.0538], ["Ga", 0.5006, 0.8344, 0.0539], ["Ga", 0.501, 0.3333, 0.0535], ["Ga", 0.6672, 0.6671, 0.0542], ["Ga", 0.8335, 0.0006, 0.0539], ["Ga", 0.6673, 0.1674, 0.0536], ["Ga", 0.8337, 0.5, 0.0537], ["Ga", 0.0008, 0.8338, 0.0538], ["Ga", 0.0009, 0.3337, 0.0535], ["N", 0.0, 0.5, 0.0671], ["N", 0.1667, 0.8333, 0.0671], ["N", 0.0, 0.0, 0.0671], ["N", 0.1667, 0.3333, 0.0671], ["N", 0.3333, 0.6667, 0.0671], ["N", 0.3333, 0.1667, 0.0671], ["N", 0.5, 0.5, 0.0671], ["N", 0.6667, 0.8333, 0.0671], ["N", 0.5, 0.0, 0.0671], ["N", 0.6667, 0.3333, 0.0671], ["N", 0.8333, 0.6667, 0.0671], ["N", 0.8333, 0.1667, 0.0671], ["Ga", 0.0, 0.5, 0.1077], ["Ga", 0.1667, 0.8333, 0.1077], ["Ga", 0.0, 0.0, 0.1077], ["Ga", 0.1667, 0.3333, 0.1077], ["Ga", 0.3333, 0.6667, 0.1077], ["Ga", 0.3333, 0.1667, 0.1077], ["Ga", 0.5, 0.5, 0.1077], ["Ga", 0.6667, 0.8333, 0.1077], ["Ga", 0.5, 0.0, 0.1077], ["Ga", 0.6667, 0.3333, 0.1077], ["Ga", 0.8333, 0.6667, 0.1077], ["Ga", 0.8333, 0.1667, 0.1077], ["N", 0.1667, 0.6667, 0.121], ["N", 0.3333, 1.0, 0.121], ["N", 0.1667, 0.1667, 0.121], ["N", 0.3333, 0.5, 0.121], ["N", 0.5, 0.8333, 0.121], ["N", 0.5, 0.3333, 0.121], ["N", 0.6667, 0.6667, 0.121], ["N", 0.8333, 1.0, 0.121], ["N", 0.6667, 0.1667, 0.121], ["N", 0.8333, 0.5, 0.121], ["N", 0.0, 0.8333, 0.121], ["N", 1.0, 0.3333, 0.121], ["Ga", 0.1667, 0.6667, 0.1616], ["Ga", 0.3333, 1.0, 0.1616], ["Ga", 0.1667, 0.1667, 0.1616], ["Ga", 0.3333, 0.5, 0.1616], ["Ga", 0.5, 0.8333, 0.1616], ["Ga", 0.5, 0.3333, 0.1616], ["Ga", 0.6667, 0.6667, 0.1616], ["Ga", 0.8333, 1.0, 0.1616], ["Ga", 0.6667, 0.1667, 0.1616], ["Ga", 0.8333, 0.5, 0.1616], ["Ga", 0.0, 0.8333, 0.1616], ["Ga", 1.0, 0.3333, 0.1616], ["N", 0.0, 0.5, 0.1748], ["N", 0.1667, 0.8333, 0.1748], ["N", 0.0, 0.0, 0.1748], ["N", 0.1667, 0.3333, 0.1748], ["N", 0.3333, 0.6667, 0.1748], ["N", 0.3333, 0.1667, 0.1748], ["N", 0.5, 0.5, 0.1748], ["N", 0.6667, 0.8333, 0.1748], ["N", 0.5, 0.0, 0.1748], ["N", 0.6667, 0.3333, 0.1748], ["N", 0.8333, 0.6667, 0.1748], ["N", 0.8333, 0.1667, 0.1748], ["Ga", 0.0, 0.5, 0.2154], ["Ga", 0.1667, 0.8333, 0.2154], ["Ga", 0.0, 0.0, 0.2154], ["Ga", 0.1667, 0.3333, 0.2154], ["Ga", 0.3333, 0.6667, 0.2154], ["Ga", 0.3333, 0.1667, 0.2154], ["Ga", 0.5, 0.5, 0.2154], ["Ga", 0.6667, 0.8333, 0.2154], ["Ga", 0.5, 0.0, 0.2154], ["Ga", 0.6667, 0.3333, 0.2154], ["Ga", 0.8333, 0.6667, 0.2154], ["Ga", 0.8333, 0.1667, 0.2154], ["N", 0.1667, 0.6667, 0.2287], ["N", 0.3333, 1.0, 0.2287], ["N", 0.1667, 0.1667, 0.2287], ["N", 0.3333, 0.5, 0.2287], ["N", 0.5, 0.8333, 0.2287], ["N", 0.5, 0.3333, 0.2287], ["N", 0.6667, 0.6667, 0.2287], ["N", 0.8333, 1.0, 0.2287], ["N", 0.6667, 0.1667, 0.2287], ["N", 0.8333, 0.5, 0.2287], ["N", 0.0, 0.8333, 0.2287], ["N", 1.0, 0.3333, 0.2287], ["H", 0.3333, 1.0, 0.2498], ["H", 0.1667, 0.1667, 0.2498], ["H", 0.3333, 0.5, 0.2498], ["H", 0.5, 0.8333, 0.2498], ["H", 0.6667, 0.6667, 0.2498], ["H", 0.6667, 0.1667, 0.2498], ["H", 0.8333, 0.5, 0.2498], ["H", 0.0, 0.8333, 0.2498], ["H", 1.0, 0.3333, 0.2498], ["O", 0.8175, 0.1343, 0.6207], ["O", 0.1339, 0.6902, 0.6742], ["Pr", 0.0926, 0.2597, 0.8786], ["In", 0.4159, 0.6778, 0.7792], ["O", 0.6365, 0.7115, 0.8603], ["Pr", 0.1035, 0.1325, 0.7497], ["O", 0.2312, 0.7185, 0.9082], ["O", 0.5662, 0.3809, 0.9019], ["In", 0.9999, 0.6756, 0.9403], ["O", 0.8761, 0.3602, 0.8531], ["O", 0.501, 0.9192, 0.8679], ["O", 0.7088, 0.9822, 0.8209], ["In", 0.2012, 0.5275, 0.9372], ["O", 0.7, 0.2117, 0.9083], ["In", 0.2883, 0.9824, 0.6422], ["O", 0.4867, 0.6931, 0.7383], ["In", 0.4017, 0.2303, 0.8786], ["O", 0.9428, 0.7996, 0.9127], ["Pr", 0.6782, 0.6557, 0.9311], ["O", 0.5253, 0.3439, 0.7348], ["Pr", 0.3488, 0.7796, 0.7098], ["O", 0.1494, 0.3046, 0.6226], ["O", 0.3728, 0.0577, 0.9089], ["O", 0.9521, 0.0065, 0.7111], ["O", 0.8541, 0.6928, 0.6189], ["O", 0.5119, 0.0184, 0.9615], ["O", 0.1218, 0.7962, 0.8584], ["In", 0.9807, 0.6859, 0.7669], ["O", 0.8942, 0.7188, 0.7304], ["O", 0.8444, 0.1755, 0.9612], ["O", 0.4118, 0.8502, 0.7914], ["O", 0.6796, 0.8184, 0.6225], ["Pr", 0.7462, 0.2728, 0.6463], ["O", 0.667, 0.8544, 0.9125], ["Pr", 0.761, 0.4798, 0.7128], ["In", 0.438, 0.5604, 0.8696], ["In", 0.9251, 0.7654, 0.8711], ["O", 0.3615, 0.9752, 0.6812], ["O", 0.394, 0.5453, 0.9128], ["O", 0.255, 0.2445, 0.7898], ["In", 0.4605, 0.1472, 0.7114], ["O", 0.9952, 0.0101, 0.963], ["Pr", 0.7309, 0.9575, 0.8707], ["O", 0.4841, 1.0, 0.6229], ["O", 0.3893, 0.099, 0.7918], ["O", 0.7796, 0.5904, 0.7898], ["In", 0.2557, 0.3984, 0.8166], ["In", 0.36, 0.3661, 0.9393], ["O", 0.1896, 0.3557, 0.9601], ["In", 0.8334, 0.4595, 0.8171], ["Pr", 0.8288, 0.1822, 0.7144], ["Pr", 0.526, 0.0434, 0.8213], ["O", 0.2262, 0.4998, 0.7832], ["O", 0.6658, 0.2375, 0.6941], ["In", 0.8296, 0.0045, 0.9411], ["In", 0.7419, 0.3858, 0.8818], ["O", 0.1214, 0.8715, 0.7851], ["O", 0.251, 0.2306, 0.9057], ["In", 0.5356, 0.1887, 0.9375], ["Pr", 0.0932, 0.8766, 0.701], ["O", 0.1683, 0.3517, 0.7283], ["In", 0.3249, 0.3055, 0.6382], ["Pr", 0.7373, 0.7495, 0.8135], ["O", 0.0209, 0.5128, 0.961], ["Pr", 0.5084, 0.8242, 0.6464], ["Pr", 0.4669, 0.844, 0.9316], ["In", 0.8943, 0.1107, 0.8021], ["O", 0.1758, 0.746, 0.7396], ["O", 0.3669, 0.6168, 0.6797], ["O", 0.4926, 0.5687, 0.8022], ["Pr", 0.4026, 0.464, 0.7121], ["O", 0.9236, 0.2052, 0.7639], ["O", 0.1618, 0.8151, 0.6176], ["O", 0.4673, 0.4879, 0.618], ["O", 0.938, 0.0741, 0.9031], ["Pr", 0.153, 0.4895, 0.6549], ["O", 0.9174, 0.4123, 0.7273], ["In", 0.3138, 0.9019, 0.8786], ["O", 0.6414, 0.2867, 0.8124], ["O", 0.0525, 0.3981, 0.9085], ["O", 0.6984, 0.9337, 0.6821], ["O", 0.3204, 0.146, 0.6169], ["O", 0.0941, 0.9759, 0.6589], ["O", 0.4244, 0.3428, 0.6746], ["O", 0.3645, 0.358, 0.8513], ["O", 0.9852, 0.5196, 0.7868], ["O", 0.6498, 0.6166, 0.6959], ["O", 0.9236, 0.956, 0.7843], ["O", 0.3512, 0.073, 0.8504], ["Pr", 0.6566, 0.5698, 0.6465], ["O", 0.9843, 0.4812, 0.6213], ["In", 0.8643, 0.3398, 0.9365], ["Pr", 0.9124, 0.0429, 0.6538], ["O", 0.6535, 0.3696, 0.6189], ["O", 0.921, 0.9077, 0.845], ["O", 0.3159, 0.6497, 0.6217], ["O", 0.3425, 0.6779, 0.9632], ["O", 0.6675, 0.8314, 0.963], ["Pr", 0.1445, 0.0133, 0.9313], ["In", 0.0588, 0.4256, 0.7571], ["In", 0.9965, 0.661, 0.6412], ["O", 0.6966, 0.3438, 0.9607], ["O", 0.8207, 0.5129, 0.6664], ["O", 0.8974, 0.5233, 0.9095], ["O", 0.4817, 0.9949, 0.7345], ["O", 0.8153, 0.5687, 0.853], ["O", 0.2443, 0.5171, 0.8523], ["In", 0.3148, 0.933, 0.7641], ["O", 0.2533, 0.0584, 0.7295], ["O", 0.1638, 0.8453, 0.9603], ["Pr", 0.5037, 0.3421, 0.7851], ["O", 0.5225, 0.5081, 0.9629], ["Pr", 0.0782, 0.5676, 0.8713], ["Pr", 0.1573, 0.0266, 0.8183], ["Pr", 0.7331, 0.8122, 0.7209], ["O", 0.9377, 0.252, 0.6724], ["O", 0.0585, 0.2145, 0.8298], ["O", 0.8354, 0.6666, 0.963], ["O", 0.3558, 0.1886, 0.9595]]}, "structure_after_r2scan": {"lattice_angstrom": [[9.567, 5.524, 0.0], [-9.567, 5.524, 0.0], [0.0, 0.0, 48.229]], "sites_fractional": [["Ga", 0.9966, 0.4941, 0.583], ["Ga", 0.1656, 0.8288, 0.5797], ["Ga", 0.9982, 0.9955, 0.5747], ["Ga", 0.1608, 0.3286, 0.5858], ["Ga", 0.3289, 0.6628, 0.5845], ["Ga", 0.3346, 0.1616, 0.5796], ["Ga", 0.487, 0.4888, 0.5827], ["Ga", 0.6641, 0.8213, 0.5841], ["Ga", 0.4976, 0.9987, 0.5839], ["Ga", 0.6621, 0.3379, 0.5824], ["Ga", 0.8324, 0.6642, 0.581], ["Ga", 0.827, 0.1576, 0.5852], ["N", 0.1632, 0.6599, 0.5686], ["N", 0.333, 0.9948, 0.5675], ["N", 0.1652, 0.1658, 0.5692], ["N", 0.3234, 0.494, 0.5696], ["N", 0.5003, 0.8307, 0.5706], ["N", 0.4955, 0.3306, 0.5672], ["N", 0.6598, 0.6561, 0.5691], ["N", 0.8281, 0.9924, 0.5694], ["N", 0.6649, 0.1668, 0.5704], ["N", 0.8347, 0.4991, 0.5683], ["N", 0.9989, 0.8304, 0.5668], ["N", 0.9949, 0.3248, 0.5706], ["Ga", 0.1665, 0.6646, 0.5283], ["Ga", 0.3343, 0.9993, 0.5276], ["Ga", 0.1683, 0.1694, 0.5276], ["Ga", 0.3318, 0.4995, 0.529], ["Ga", 0.4995, 0.8328, 0.5294], ["Ga", 0.5007, 0.3343, 0.5276], ["Ga", 0.6651, 0.665, 0.5285], ["Ga", 0.8301, 0.9992, 0.5279], ["Ga", 0.6662, 0.1669, 0.5293], ["Ga", 0.8339, 0.4995, 0.5282], ["Ga", 0.9999, 0.8313, 0.5265], ["Ga", 0.9996, 0.3322, 0.5293], ["N", 0.0, 0.5, 0.5146], ["N", 0.1667, 0.8333, 0.5146], ["N", 0.0, 0.0, 0.5146], ["N", 0.1667, 0.3333, 0.5146], ["N", 0.3333, 0.6667, 0.5146], ["N", 0.3333, 0.1667, 0.5146], ["N", 0.5, 0.5, 0.5146], ["N", 0.6667, 0.8333, 0.5146], ["N", 0.5, 0.0, 0.5146], ["N", 0.6667, 0.3333, 0.5146], ["N", 0.8333, 0.6667, 0.5146], ["N", 0.8333, 0.1667, 0.5146], ["Ga", 0.0, 0.5, 0.4741], ["Ga", 0.1667, 0.8333, 0.4741], ["Ga", 0.0, 0.0, 0.4741], ["Ga", 0.1667, 0.3333, 0.4741], ["Ga", 0.3333, 0.6667, 0.4741], ["Ga", 0.3333, 0.1667, 0.4741], ["Ga", 0.5, 0.5, 0.4741], ["Ga", 0.6667, 0.8333, 0.4741], ["Ga", 0.5, 0.0, 0.4741], ["Ga", 0.6667, 0.3333, 0.4741], ["Ga", 0.8333, 0.6667, 0.4741], ["Ga", 0.8333, 0.1667, 0.4741], ["N", 0.1667, 0.6667, 0.4608], ["N", 0.3333, 1.0, 0.4608], ["N", 0.1667, 0.1667, 0.4608], ["N", 0.3333, 0.5, 0.4608], ["N", 0.5, 0.8333, 0.4608], ["N", 0.5, 0.3333, 0.4608], ["N", 0.6667, 0.6667, 0.4608], ["N", 0.8333, 1.0, 0.4608], ["N", 0.6667, 0.1667, 0.4608], ["N", 0.8333, 0.5, 0.4608], ["N", 0.0, 0.8333, 0.4608], ["N", 1.0, 0.3333, 0.4608], ["Ga", 0.1667, 0.6667, 0.4202], ["Ga", 0.3333, 1.0, 0.4202], ["Ga", 0.1667, 0.1667, 0.4202], ["Ga", 0.3333, 0.5, 0.4202], ["Ga", 0.5, 0.8333, 0.4202], ["Ga", 0.5, 0.3333, 0.4202], ["Ga", 0.6667, 0.6667, 0.4202], ["Ga", 0.8333, 1.0, 0.4202], ["Ga", 0.6667, 0.1667, 0.4202], ["Ga", 0.8333, 0.5, 0.4202], ["Ga", 0.0, 0.8333, 0.4202], ["Ga", 1.0, 0.3333, 0.4202], ["N", 0.0, 0.5, 0.4069], ["N", 0.1667, 0.8333, 0.4069], ["N", 0.0, 0.0, 0.4069], ["N", 0.1667, 0.3333, 0.4069], ["N", 0.3333, 0.6667, 0.4069], ["N", 0.3333, 0.1667, 0.4069], ["N", 0.5, 0.5, 0.4069], ["N", 0.6667, 0.8333, 0.4069], ["N", 0.5, 0.0, 0.4069], ["N", 0.6667, 0.3333, 0.4069], ["N", 0.8333, 0.6667, 0.4069], ["N", 0.8333, 0.1667, 0.4069], ["Ga", 0.0, 0.5, 0.3664], ["Ga", 0.1667, 0.8333, 0.3664], ["Ga", 0.0, 0.0, 0.3664], ["Ga", 0.1667, 0.3333, 0.3664], ["Ga", 0.3333, 0.6667, 0.3664], ["Ga", 0.3333, 0.1667, 0.3664], ["Ga", 0.5, 0.5, 0.3664], ["Ga", 0.6667, 0.8333, 0.3664], ["Ga", 0.5, 0.0, 0.3664], ["Ga", 0.6667, 0.3333, 0.3664], ["Ga", 0.8333, 0.6667, 0.3664], ["Ga", 0.8333, 0.1667, 0.3664], ["N", 0.1667, 0.6667, 0.3531], ["N", 0.3333, 1.0, 0.3531], ["N", 0.1667, 0.1667, 0.3531], ["N", 0.3333, 0.5, 0.3531], ["N", 0.5, 0.8333, 0.3531], ["N", 0.5, 0.3333, 0.3531], ["N", 0.6667, 0.6667, 0.3531], ["N", 0.8333, 1.0, 0.3531], ["N", 0.6667, 0.1667, 0.3531], ["N", 0.8333, 0.5, 0.3531], ["N", 0.0, 0.8333, 0.3531], ["N", 1.0, 0.3333, 0.3531], ["H", 0.3333, 1.0, 0.3319], ["H", 0.1667, 0.1667, 0.3319], ["H", 0.3333, 0.5, 0.3319], ["H", 0.5, 0.8333, 0.3319], ["H", 0.6667, 0.6667, 0.3319], ["H", 0.6667, 0.1667, 0.3319], ["H", 0.8333, 0.5, 0.3319], ["H", 0.0, 0.8333, 0.3319], ["H", 1.0, 0.3333, 0.3319], ["Ga", 0.0042, 0.5052, 0.9995], ["Ga", 0.17, 0.8414, 0.9986], ["Ga", 0.9987, 0.0028, 0.0009], ["Ga", 0.1712, 0.3369, 0.9989], ["Ga", 0.3353, 0.6686, 0.0009], ["Ga", 0.3396, 0.1734, 0.9991], ["Ga", 0.5074, 0.5058, 0.0002], ["Ga", 0.6678, 0.8354, 0.0005], ["Ga", 0.5035, 0.0015, 0.9988], ["Ga", 0.6721, 0.3387, 0.9988], ["Ga", 0.8394, 0.6716, 0.9997], ["Ga", 0.8351, 0.1713, 0.9981], ["N", 0.1684, 0.6726, 0.0127], ["N", 0.3383, 0.0057, 0.0122], ["N", 0.171, 0.1704, 0.0124], ["N", 0.3377, 0.502, 0.0133], ["N", 0.501, 0.836, 0.0134], ["N", 0.5055, 0.3375, 0.0129], ["N", 0.6725, 0.671, 0.0135], ["N", 0.8333, 0.0056, 0.0133], ["N", 0.6692, 0.1698, 0.0124], ["N", 0.8377, 0.503, 0.0129], ["N", 0.0035, 0.8385, 0.0135], ["N", 0.0037, 0.337, 0.0119], ["Ga", 0.1665, 0.6678, 0.0534], ["Ga", 0.3341, 0.0007, 0.0531], ["Ga", 0.1677, 0.1674, 0.0533], ["Ga", 0.3339, 0.4999, 0.0537], ["Ga", 0.5003, 0.8342, 0.0537], ["Ga", 0.5009, 0.3337, 0.0535], ["Ga", 0.6677, 0.6672, 0.0538], ["Ga", 0.8331, 0.0011, 0.0536], ["Ga", 0.667, 0.167, 0.0531], ["Ga", 0.8337, 0.5002, 0.0535], ["Ga", 0.0005, 0.8338, 0.0537], ["Ga", 0.0003, 0.3335, 0.0531], ["N", 0.0, 0.5, 0.0671], ["N", 0.1667, 0.8333, 0.0671], ["N", 0.0, 0.0, 0.0671], ["N", 0.1667, 0.3333, 0.0671], ["N", 0.3333, 0.6667, 0.0671], ["N", 0.3333, 0.1667, 0.0671], ["N", 0.5, 0.5, 0.0671], ["N", 0.6667, 0.8333, 0.0671], ["N", 0.5, 0.0, 0.0671], ["N", 0.6667, 0.3333, 0.0671], ["N", 0.8333, 0.6667, 0.0671], ["N", 0.8333, 0.1667, 0.0671], ["Ga", 0.0, 0.5, 0.1077], ["Ga", 0.1667, 0.8333, 0.1077], ["Ga", 0.0, 0.0, 0.1077], ["Ga", 0.1667, 0.3333, 0.1077], ["Ga", 0.3333, 0.6667, 0.1077], ["Ga", 0.3333, 0.1667, 0.1077], ["Ga", 0.5, 0.5, 0.1077], ["Ga", 0.6667, 0.8333, 0.1077], ["Ga", 0.5, 0.0, 0.1077], ["Ga", 0.6667, 0.3333, 0.1077], ["Ga", 0.8333, 0.6667, 0.1077], ["Ga", 0.8333, 0.1667, 0.1077], ["N", 0.1667, 0.6667, 0.121], ["N", 0.3333, 1.0, 0.121], ["N", 0.1667, 0.1667, 0.121], ["N", 0.3333, 0.5, 0.121], ["N", 0.5, 0.8333, 0.121], ["N", 0.5, 0.3333, 0.121], ["N", 0.6667, 0.6667, 0.121], ["N", 0.8333, 1.0, 0.121], ["N", 0.6667, 0.1667, 0.121], ["N", 0.8333, 0.5, 0.121], ["N", 0.0, 0.8333, 0.121], ["N", 1.0, 0.3333, 0.121], ["Ga", 0.1667, 0.6667, 0.1616], ["Ga", 0.3333, 1.0, 0.1616], ["Ga", 0.1667, 0.1667, 0.1616], ["Ga", 0.3333, 0.5, 0.1616], ["Ga", 0.5, 0.8333, 0.1616], ["Ga", 0.5, 0.3333, 0.1616], ["Ga", 0.6667, 0.6667, 0.1616], ["Ga", 0.8333, 1.0, 0.1616], ["Ga", 0.6667, 0.1667, 0.1616], ["Ga", 0.8333, 0.5, 0.1616], ["Ga", 0.0, 0.8333, 0.1616], ["Ga", 1.0, 0.3333, 0.1616], ["N", 0.0, 0.5, 0.1748], ["N", 0.1667, 0.8333, 0.1748], ["N", 0.0, 0.0, 0.1748], ["N", 0.1667, 0.3333, 0.1748], ["N", 0.3333, 0.6667, 0.1748], ["N", 0.3333, 0.1667, 0.1748], ["N", 0.5, 0.5, 0.1748], ["N", 0.6667, 0.8333, 0.1748], ["N", 0.5, 0.0, 0.1748], ["N", 0.6667, 0.3333, 0.1748], ["N", 0.8333, 0.6667, 0.1748], ["N", 0.8333, 0.1667, 0.1748], ["Ga", 0.0, 0.5, 0.2154], ["Ga", 0.1667, 0.8333, 0.2154], ["Ga", 0.0, 0.0, 0.2154], ["Ga", 0.1667, 0.3333, 0.2154], ["Ga", 0.3333, 0.6667, 0.2154], ["Ga", 0.3333, 0.1667, 0.2154], ["Ga", 0.5, 0.5, 0.2154], ["Ga", 0.6667, 0.8333, 0.2154], ["Ga", 0.5, 0.0, 0.2154], ["Ga", 0.6667, 0.3333, 0.2154], ["Ga", 0.8333, 0.6667, 0.2154], ["Ga", 0.8333, 0.1667, 0.2154], ["N", 0.1667, 0.6667, 0.2287], ["N", 0.3333, 1.0, 0.2287], ["N", 0.1667, 0.1667, 0.2287], ["N", 0.3333, 0.5, 0.2287], ["N", 0.5, 0.8333, 0.2287], ["N", 0.5, 0.3333, 0.2287], ["N", 0.6667, 0.6667, 0.2287], ["N", 0.8333, 1.0, 0.2287], ["N", 0.6667, 0.1667, 0.2287], ["N", 0.8333, 0.5, 0.2287], ["N", 0.0, 0.8333, 0.2287], ["N", 1.0, 0.3333, 0.2287], ["H", 0.3333, 1.0, 0.2498], ["H", 0.1667, 0.1667, 0.2498], ["H", 0.3333, 0.5, 0.2498], ["H", 0.5, 0.8333, 0.2498], ["H", 0.6667, 0.6667, 0.2498], ["H", 0.6667, 0.1667, 0.2498], ["H", 0.8333, 0.5, 0.2498], ["H", 0.0, 0.8333, 0.2498], ["H", 1.0, 0.3333, 0.2498], ["O", 0.8137, 0.1305, 0.623], ["O", 0.1407, 0.7111, 0.6727], ["Pr", 0.0855, 0.2566, 0.8752], ["In", 0.425, 0.6927, 0.7795], ["O", 0.6171, 0.7027, 0.8554], ["Pr", 0.13, 0.1777, 0.7436], ["O", 0.2173, 0.717, 0.9112], ["O", 0.566, 0.4304, 0.8924], ["In", 0.0265, 0.6909, 0.9372], ["O", 0.8912, 0.3868, 0.8525], ["O", 0.5032, 0.9148, 0.874], ["O", 0.7249, 0.0307, 0.8247], ["In", 0.1877, 0.5145, 0.9371], ["O", 0.6791, 0.2373, 0.9057], ["In", 0.2982, 0.9842, 0.6416], ["O", 0.5052, 0.7196, 0.7389], ["In", 0.4037, 0.2335, 0.8789], ["O", 0.9673, 0.8163, 0.91], ["Pr", 0.6968, 0.6389, 0.9292], ["O", 0.5355, 0.3754, 0.7344], ["Pr", 0.3911, 0.8228, 0.7115], ["O", 0.1455, 0.3054, 0.6256], ["O", 0.3634, 0.0682, 0.909], ["O", 0.9716, 0.0176, 0.7093], ["O", 0.8546, 0.6982, 0.6183], ["O", 0.5064, 0.9969, 0.96], ["O", 0.1362, 0.7961, 0.8578], ["In", 0.998, 0.7053, 0.7661], ["O", 0.9145, 0.7351, 0.7293], ["O", 0.8355, 0.178, 0.9588], ["O", 0.4239, 0.8712, 0.7895], ["O", 0.6667, 0.7951, 0.6222], ["Pr", 0.7685, 0.2957, 0.6473], ["O", 0.68, 0.8291, 0.9118], ["Pr", 0.7684, 0.5015, 0.7123], ["In", 0.4394, 0.537, 0.8703], ["In", 0.947, 0.7816, 0.8682], ["O", 0.3686, 0.9908, 0.6818], ["O", 0.388, 0.5509, 0.9129], ["O", 0.2649, 0.2568, 0.7857], ["In", 0.4593, 0.1831, 0.7071], ["O", 0.9885, 0.0151, 0.9631], ["Pr", 0.7254, 0.9349, 0.8688], ["O", 0.4841, 0.9953, 0.6225], ["O", 0.4021, 0.1164, 0.7927], ["O", 0.7762, 0.5767, 0.7851], ["In", 0.2556, 0.4004, 0.8142], ["In", 0.3613, 0.3728, 0.9389], ["O", 0.187, 0.3495, 0.9602], ["In", 0.8434, 0.4655, 0.8148], ["Pr", 0.7801, 0.1766, 0.7176], ["Pr", 0.5298, 0.0557, 0.8229], ["O", 0.2326, 0.5149, 0.7828], ["O", 0.6648, 0.2643, 0.6917], ["In", 0.8251, 0.003, 0.9396], ["In", 0.7421, 0.4099, 0.8772], ["O", 0.1195, 0.9028, 0.7827], ["O", 0.2495, 0.2421, 0.9046], ["In", 0.5238, 0.1682, 0.9392], ["Pr", 0.1121, 0.8948, 0.7003], ["O", 0.1945, 0.3939, 0.7271], ["In", 0.3065, 0.2785, 0.6423], ["Pr", 0.7351, 0.7246, 0.8121], ["O", 0.0141, 0.5112, 0.9598], ["Pr", 0.5284, 0.8417, 0.6472], ["Pr", 0.4758, 0.8136, 0.9305], ["In", 0.8869, 0.0883, 0.7985], ["O", 0.2017, 0.7803, 0.7382], ["O", 0.3857, 0.6503, 0.6801], ["O", 0.4941, 0.565, 0.7995], ["Pr", 0.4292, 0.5053, 0.7113], ["O", 0.9386, 0.2077, 0.7621], ["O", 0.1559, 0.8269, 0.6172], ["O", 0.4527, 0.465, 0.6205], ["O", 0.9272, 0.0735, 0.9006], ["Pr", 0.1712, 0.5155, 0.656], ["O", 0.8998, 0.4143, 0.7321], ["In", 0.3171, 0.9056, 0.8812], ["O", 0.6428, 0.3025, 0.8173], ["O", 0.0433, 0.396, 0.9067], ["O", 0.6992, 0.9621, 0.6875], ["O", 0.3434, 0.1544, 0.6171], ["O", 0.1319, 0.0314, 0.6592], ["O", 0.4135, 0.3304, 0.6792], ["O", 0.344, 0.3338, 0.8488], ["O", 0.0085, 0.5465, 0.7875], ["O", 0.6648, 0.6417, 0.6946], ["O", 0.8203, 0.9004, 0.7764], ["O", 0.3555, 0.0717, 0.8515], ["Pr", 0.6569, 0.5753, 0.6452], ["O", 0.992, 0.4872, 0.622], ["In", 0.8509, 0.3467, 0.9339], ["Pr", 0.9332, 0.079, 0.6603], ["O", 0.6654, 0.3811, 0.6189], ["O", 0.9235, 0.9125, 0.8415], ["O", 0.325, 0.6634, 0.6224], ["O", 0.3325, 0.6648, 0.9631], ["O", 0.664, 0.8336, 0.9626], ["Pr", 0.1411, 0.026, 0.9315], ["In", 0.0621, 0.437, 0.7565], ["In", 0.9972, 0.667, 0.6404], ["O", 0.6832, 0.3382, 0.9602], ["O", 0.8285, 0.5285, 0.6661], ["O", 0.8856, 0.5335, 0.9085], ["O", 0.518, 0.0491, 0.7334], ["O", 0.8195, 0.5918, 0.8479], ["O", 0.2436, 0.5049, 0.8526], ["In", 0.3286, 0.9649, 0.7625], ["O", 0.2668, 0.0774, 0.7296], ["O", 0.1651, 0.8634, 0.9606], ["Pr", 0.5182, 0.359, 0.7834], ["O", 0.5288, 0.511, 0.9619], ["Pr", 0.0921, 0.5719, 0.8704], ["Pr", 0.1868, 0.0606, 0.8177], ["Pr", 0.7615, 0.8329, 0.7263], ["O", 0.9409, 0.2731, 0.6769], ["O", 0.0621, 0.202, 0.8252], ["O", 0.8544, 0.6721, 0.9619], ["O", 0.3547, 0.1914, 0.9595]]}, "definitions": "The barrier for holes is the channel's valence edge less the insulator's, and that for electrons is the insulator's conduction edge less the channel's. By our own rule, the glass's valence edge passes over one filled level for every 20 anions, which in oxides usually puts it 0.2 to 0.7 eV under the highest, and with nitrogen can put it further. Its conduction edge passes over up to as many empty levels that are spread over fewer than ten atoms.", "run_times": ["r²SCAN and HSE06 on the channel's crystal in our DFT code (4 atoms): 11 s on 16 vCPUs (Intel Xeon).", "melt, quench and vibrations of the glass with PET-MAD, 6 runs (105 atoms): 906 to 2,257 s each on 4 vCPUs (AMD EPYC, Intel Xeon).", "r²SCAN relaxation of the glass in our DFT code, 6 runs (105 atoms): 140 to 1,167 s each on 16 vCPUs (AMD EPYC, Intel Xeon).", "levels of the glass in our DFT code, once with HSE06 and twice with dielectric-dependent PBE0, 6 runs (105 atoms): 323 to 586 s each on 16 vCPUs (AMD EPYC, Intel Xeon).", "melt and quench of the insulator on the channel with PET-MAD, 10 runs (287 atoms): 722 to 1,549 s each on 16 vCPUs (AMD EPYC, Intel Xeon).", "r²SCAN relaxation of the stack in our DFT code, 10 runs (377 atoms): 422 to 838 s each on 16 vCPUs (AMD EPYC, Intel Xeon)."]}